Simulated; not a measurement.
{"formula": "Ge3Si13", "space_group": "P1", "property": "point defect", "of": {"defect": "C on Ge's site", "site": ["Ge", "1a", 0, 0, 0]}, "method": {"name": "HSE06 supercell at one k-point, with the atoms held where r²SCAN left them after a search in PBEsol, and corrected for its size", "program": "VASP 6.6.1, with our DFT code for the band gap and the permittivities, and pydefect 0.10.1 for the correction"}, "notes": ["VASP then ran HSE06 on one of the defect's structures and on the perfect cell, with the atoms held. Those are the states that were stable in r²SCAN or might become so, and the hybrid hasn't tested any other charge. The valence-band top is the perfect cell's highest level, moved by r²SCAN's step from its k-point to the true top, and the gap of 1.1 eV is HSE06's by our DFT code.", "An electron that might trap itself beside it wasn't sought. Only the nearest neighbours are listed, so longer bonds may be left out."], "structure": {"cell": {"a": 6.714, "b": 10.254, "c": 10.255, "alpha": 81.78, "beta": 70.9, "gamma": 83.74}, "sites": [["Ge", "1a", 0, 0, 0], ["Ge", "1a", 0.0008, 0.3736, 0.8759], ["Ge", "1a", 0.3724, 0.6059, 0.046], ["Ge", "1a", 0.5001, 0.8155, 0.062], ["Ge", "1a", 0.8728, 0.6735, 0.3581], ["Ge", "1a", 0.8739, 0.5506, 0.7305], ["Si", "1a", 0.0004, 0.2499, 0.2506], ["Si", "1a", -0.0003, 0.8787, 0.3754], ["Si", "1a", 0.0002, 0.755, 0.7478], ["Si", "1a", 0.0025, 0.498, 0.4966], ["Si", "1a", 0.3723, 0.8614, 0.2995], ["Si", "1a", 0.3725, 0.7369, 0.6708], ["Si", "1a", 0.3736, 0.1109, 0.5464], ["Si", "1a", 0.3746, 0.2329, 0.1717], ["Si", "1a", 0.3747, 0.4839, 0.4215], ["Si", "1a", 0.378, 0.9884, 0.9176], ["Si", "1a", 0.3794, 0.3597, 0.7941], ["Si", "1a", 0.4931, 0.6882, 0.4384], ["Si", "1a", 0.4962, 0.5636, 0.8082], ["Si", "1a", 0.499, 0.0631, 0.3134], ["Si", "1a", 0.5004, 0.1896, 0.9363], ["Si", "1a", 0.5008, 0.3127, 0.5613], ["Si", "1a", 0.5001, 0.4338, 0.1894], ["Si", "1a", 0.5002, 0.9393, 0.6854], ["Si", "1a", 0.8718, 0.1713, 0.857], ["Si", "1a", 0.8725, 0.0487, 0.2369], ["Si", "1a", 0.8722, 0.4203, 0.1126], ["Si", "1a", 0.8748, 0.2968, 0.4835], ["Si", "1a", 0.8739, 0.9249, 0.6084], ["Si", "1a", 0.8776, 0.7947, 0.982], ["Si", "1a", 0.9948, 0.6234, 0.1228], ["Si", "1a", 0.9994, 0.1264, 0.6239]], "relaxed_in": "r²SCAN", "starting_structure": "a calculated one from the Open Quantum Materials Database"}, "values": {"host_band_gap_eV": 1.1, "stable_charges": [0], "transition_levels": []}, "ground_state": {"method": "r²SCAN", "program": "our DFT code", "energy_above_hull_meV_per_atom": 5, "magnetic_order": "none"}, "notes_on_the_results": {"notes": ["Charges from +2 to −2 were calculated, in a supercell of 64 atoms whose images lie 10.3 Å apart. There, at one mean-value k-point, away from Γ, VASP relaxed 17 defect structures with PBEsol, and then, with r²SCAN, the best at each charge that the defect held. A relaxation stops, often at its first step in the second functional, once it is predicted to gain under 4 meV more in the first or 8 meV in the second, and that gain is counted. One that runs out of steps may have up to 50 meV left. The size correction (after Kumagai and Oba) uses a static permittivity of 12.2. Of three sites it is on the one that is lowest at a charge of 0, by 0.12 and 0.20 eV in PBEsol. Its other charges were started only there, and on another site its levels may differ. Of the six sites that Ge has, only three were calculated.", "The defect is neutral at every Fermi level, with no level found in the gap. No positive state was found to be stable in the gap. No negative state was found to be stable in the gap.", "Counting from the valence-band top, the study from r²SCAN's energies, in the same gap, has no level in the gap.", "At a charge of 0, it has 4 Si at 2.00 to 2.03 Å, where Ge had 4 Si at 2.40 Å.", "The remaining notes are on the crystal's structure and ground state.", "At its size, the gap in r²SCAN is typically 20 to 40% too narrow, by our tests, and can be under half the real one."], "on_the_method": {"known_error": "This sort of defect wasn't checked systematically, but donors' levels deeper than 0.1 eV were 0.3 eV from measured ones on average, and anion vacancies' 0.5 eV."}}, "run_times": {"this_property": ["Our DFT code, r²SCAN single point (32 atoms, 18 k-points): 2.0 min on 4 vCPUs (AMD EPYC 7R43).", "Our DFT code, HSE06 single point with band energies (32 atoms, 18 k-points, bands at 7 k-points): 9.7 min on 32 vCPUs (AMD EPYC).", "Our DFT code, r²SCAN single point with band energies (32 atoms, 40 k-points, bands at 4 k-points): 44 s on 4 vCPUs (AMD EPYC 9R45).", "Our DFT code, r²SCAN DFPT Γ-point phonons, permittivity and Born charges with their ground state (32 atoms, 40 k-points, 105-point k-mesh for the density and further k-points of its own for the field's response): 8.2 min on 16 vCPUs (AMD EPYC).", "pydefect, finite-size charge corrections, 12 runs: 2 to 3 s each on 4 vCPUs, summing to 27 s.", "Its runs, timed or not, include those on the perfect crystal, and the semilocal search for the defect's structures."]}}